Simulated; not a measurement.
{"formula": "Sc4Ag3In", "space_group": "R-3m", "property": "Bader charges", "method": {"name": "r²SCAN, with Bader's analysis of the density", "program": "our DFT code", "known_error": "In our tests on over 100 crystals, our DFT code's and VASP's mean charges of an element differed by 0.01 e in the median, and by about 0.3 e at most, in perchlorates, where our DFT code's match a calculation with all the electrons."}, "notes": ["Sites are numbered by element in the order of the structure's list, and are given only where an element's atoms differ by 0.05 e or more.", "A Bader charge is not an oxidation state: in a salt it's usually smaller, and in an alloy it also counts how the atoms share the space.", "Our own script averages the atoms' charges, and gives any maximum of the density on a bond between two like atoms of a non-metal or metalloid to those atoms.", "Electrons between the atoms, as in an electride, count as an atom's unless the density has a maximum there."], "values": {"mean_charges_e": {"Sc": 1.51, "Ag": -1.55, "In": -1.39}, "charges_of_unlike_sites_e": {"Ag1": -1.67, "Ag2": -1.49}, "mean_basin_volumes_Å3": {"Sc": 12.4, "Ag": 28.2, "In": 30.5}}, "structure": {"cell": {"a": 4.883, "c": 23.906}, "sites": [["Sc", "6c", 0, 0, 0.1213], ["Sc", "6c", 0, 0, 0.3718], ["Ag", "3a", 0, 0, 0], ["Ag", "6c", 0, 0, 0.2477], ["In", "3b", 0, 0, 0.5]], "relaxed_in": "r²SCAN", "starting_structure": "a calculated one from the Alexandria database"}, "ground_state": {"method": "r²SCAN", "program": "our DFT code", "energy_above_hull_meV_per_atom": 14, "magnetic_order": "none"}, "run_times": {"this_property": ["Our DFT code, r²SCAN single point with Bader charges (8 atoms, 500 k-points): 21 s on 4 vCPUs (AMD EPYC)."]}}